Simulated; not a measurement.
{"property": "formation energy and charge levels of a defect in a 2D semiconductor or insulator", "host": "monolayer SnS₂ (1T)", "formula": "SnS2", "defect": "Pd on a site of S", "symbol": "Pd_S", "series": ["Atoms on a site of S, in monolayer SnS₂, with what is put in changing", "Monolayers with Pd on the site of an anion, with the host changing"], "method": "Plane-wave PAW DFT in our DFT code, on a free-standing monolayer that repeats only in its plane, with no symmetry and no vibrations. r²SCAN+rVV10 made 71 rough relaxations in a cell of 36 sites at one k-point, from different sites, remade bonds, random moves and net spins, and from the lowest neutral shapes among 120 relaxations in the learned potential PET-MAD and in another. r²SCAN+rVV10 relaxed the lowest few at each charge in the main cell of 108 sites at Γ, and HSE06, which has no dispersion here, relaxed the lowest few of those, and each charge's shape at the next. r²SCAN+rVV10 also tried HSE06's lowest. rev-vdW-DF2 relaxed only r²SCAN+rVV10's lowest, or failing that HSE06's. Each of these three functionals has its own lattice, which is held. Forces were brought under 0.025 eV/Å. The charges from −2 to +2 were tried. The screened hybrid is a single point on HSE06's structure. It is r²SCAN with a share of exact exchange that follows the sheet's calculated screening, from 13% at short range to 100% at long range. Spin–orbit coupling is only in the values that name it, which are single points with any moment along the normal. Each listed charge's lowest state in the main cell was tested by our DFT code's search for lower electronic states. A charged cell is corrected to a lone defect by our own form of the dielectric-slab correction (after Komsa and others, Phys. Rev. X 4, 031044), with r²SCAN+rVV10's static polarisabilities and the far atoms' potentials.", "lab_check_and_known_error": "This kind missed its lab check for levels, sites and ionisation energies, and passed it for the type of doping. The levels were measured by tunnelling in Mo and W dichalcogenides on substrates, while these sheets are free, and are themselves uncertain by 0.1 to 0.35 eV. With spin–orbit shifts added, HSE06's one-electron levels missed 21 measured depths by 0.30 eV on average (14% of the gap, against a mark of 10%), mostly by being shallower, and ordered 87% of clearly different pairs rightly. Its charge transition levels missed 12 by 0.29 eV (15%), the screened hybrid's by 0.27 (14%), and both ordered only 55% rightly. HSE06 had the measured type of doping in 24 of 26 cases, and the site, shape or spin in 10 of 14, some of them measured on thicker crystals, and two hosts' ionisation energies missed by 3% on average. Before doubtful measurements were set aside those were 25 of 29, 10 of 15 and, for three hosts, 6%. No formation energy was checked against a measurement. In r²SCAN+rVV10, and mostly in Mo and W dichalcogenides, a cell about twice as large moved formation energies and levels by 0.02 eV on average (under 1% of the mean energy or gap), though a shallow carrier's can move by 0.2. In that functional VASP repeated 49 formation energies to 0.02 eV on average (0.7% of their mean size), and 99 levels to under 0.01 eV (0.3% of the gap). In 59 cases from across this kind, a search with three times the starts found an HSE06 state that was over 0.1 eV lower (4% of a typical gap) at 10 of 195 charges, by up to 0.85 eV, though at none in a Mo or W dichalcogenide.", "definitions": "A defect counts as named while its guests stay near their sites and no other atom leaves its own by most of a bond. Other defects of the same atoms, such as swaps, weren't searched in full. Charge transition levels are thermodynamic, between the lowest shapes and spins found at each charge, and include the weakly screened energy of charging a sheet in vacuum. Of the band gaps, only the screened hybrid's and G₀W₀'s have that energy too, so a level just beyond another method's edge (a negative depth) can be inside a free sheet's gap. The screened hybrid's depths can be a few tenths of an eV too large, as its gap is mostly wider than G₀W₀'s and lacks spin–orbit coupling. A substrate or a dielectric would narrow the gap, and make donors and acceptors shallower. A carrier spreads over the cell if its mean weight on the outer half of the atoms is over 60% of that on all. A charge that is only such a carrier isn't counted, and a method that doesn't hold a charge has no value for its levels. A defect that is positive at mid-gap acts as a donor, and one that is negative as an acceptor, while a neutral one may still be a deep trap. There two charges are given where a level lies within 0.1 eV, and a neutral defect's spread carrier counts as given up. The screening length is 2π times the in-plane polarisability. One-electron levels are Kohn–Sham eigenvalues above that method's valence band, aligned by the far atoms with no charge correction. They're among the ten bands on either side of the last filled one, less those that spread over the cell. Without spin or spin–orbit coupling each holds two electrons. HSE06's solid reservoirs have r²SCAN+rVV10's cells, which are scaled to its own minimum unless they hold layers, chains or molecules. In a limit that is rich in one of the host's elements, the monolayer sets the other's, and no further compound is considered. A method in which the monolayer is unstable against its elements has no such limits. Heights count from the bent sheet, and nearest atoms are in Å from the defect's middle, with z along the normal. Moments are Hirshfeld's. A small v is a vacancy.", "notes": ["HSE06 suits metals poorly, so its formation energies that rest on metallic Pd are less sure, though the levels don't rest on that. In HSE06, r²SCAN+rVV10 and rev-vdW-DF2 that metal has a cohesion of about 3.0, 4.4 and 4.0 eV an atom.", "In HSE06 the level to the charge -2 lies well inside the conduction band, and isn't listed.", "The charge +3 wasn't tried, and may be stable too."], "host_values": {"lattice_constants_Å": {"HSE06": [3.66], "r²SCAN+rVV10": [3.655], "rev-vdW-DF2": [3.683]}, "bonds_in_HSE06_Å": {"Sn–S": [2.56]}, "band_gap_eV": {"HSE06": 2.52, "screened hybrid": 3.58, "r²SCAN+rVV10": 1.95, "rev-vdW-DF2": 1.48, "r²SCAN+rVV10 with spin–orbit coupling": 1.96, "G₀W₀ from r²SCAN, on HSE06's structure": 3.38}, "valence_band_from_the_vacuum_eV": {"HSE06": -7.44, "screened hybrid": -8.03, "r²SCAN+rVV10": -7.11, "rev-vdW-DF2": -6.95, "r²SCAN+rVV10 with spin–orbit coupling": -7.11}, "static_screening_length_in_r²SCAN+rVV10_Å": 46.2, "carriers_trapped_by_the_perfect_sheet": {"about": "In the same cells and methods, the sheet with no defect was searched for a pair of holes or of electrons that traps itself, from joined atoms and broken bonds, and in HSE06 for a single carrier, from a few distortions. A positive depth means that they are lower trapped than in the band, and a negative one that the state is metastable. No barrier to trapping was calculated, and none of this was checked against a measurement.", "states": [{"carriers": "two holes", "structure_in_HSE06": "Of the host's atoms, these have drawn together: S–S from 3.66 to 2.11 Å. Of the host's atoms, these have drawn apart: S–Sn from 2.56 to 3.73 Å and S–Sn from 2.56 to 3.74 Å. The sheet bends by 0.2 Å across the cell.", "transition": "(+2/0)", "above_the_valence_band_eV": {"HSE06": 0.08, "screened hybrid": 0.51, "r²SCAN+rVV10": -0.37}}]}, "formation_energy_eV_per_formula_unit": {"HSE06": -1.36, "r²SCAN+rVV10": -1.38, "rev-vdW-DF2": -1.11}}, "formation_energy_when_neutral_eV": {"from fcc Pd and α-S": {"HSE06": 1.44, "r²SCAN+rVV10": 1.91, "rev-vdW-DF2": 1.61}, "on the two limits": "They are lower bounds, since a guest's own compounds with the host's elements may form first, which can raise them by several eV.", "Sn-rich, with Pd from fcc Pd": {"HSE06": 0.76, "r²SCAN+rVV10": 1.22, "rev-vdW-DF2": 1.05}, "S-rich, with Pd from fcc Pd": {"HSE06": 1.44, "r²SCAN+rVV10": 1.91, "rev-vdW-DF2": 1.61}}, "charge_with_the_Fermi_level_at_mid_gap": {"HSE06": "0", "screened hybrid": "0", "r²SCAN+rVV10": "0", "rev-vdW-DF2": "0"}, "charges_stable_within_the_gap": {"HSE06": [2, 1, 0], "screened hybrid": [2, 1, 0, -1]}, "charge_transition_levels": [{"transition": "(+2/+1)", "caution": "Some of these results are doubtful; see the notes after them.", "from_the_vacuum_eV": {"HSE06": -6.96, "screened hybrid": -7.14, "r²SCAN+rVV10": -7.2, "rev-vdW-DF2": -7.12, "r²SCAN+rVV10 with spin–orbit coupling": -7.19}, "above_the_valence_band_eV": {"HSE06": 0.48, "screened hybrid": 0.88, "r²SCAN+rVV10": -0.08, "rev-vdW-DF2": -0.18, "r²SCAN+rVV10 with spin–orbit coupling": -0.08}, "below_the_conduction_band_eV": {"HSE06": 2.04, "screened hybrid": 2.7, "r²SCAN+rVV10": 2.04, "rev-vdW-DF2": 1.66, "r²SCAN+rVV10 with spin–orbit coupling": 2.04}, "notes_on_the_results": {"caution": ["At the charge +2 the same atoms were 0.6 eV lower as another defect, in r²SCAN+rVV10's rough search, which isn't counted."]}}, {"transition": "(+1/0)", "from_the_vacuum_eV": {"HSE06": -6.67, "screened hybrid": -6.76, "r²SCAN+rVV10": -6.74, "rev-vdW-DF2": -6.78, "r²SCAN+rVV10 with spin–orbit coupling": -6.74}, "above_the_valence_band_eV": {"HSE06": 0.77, "screened hybrid": 1.26, "r²SCAN+rVV10": 0.37, "rev-vdW-DF2": 0.17, "r²SCAN+rVV10 with spin–orbit coupling": 0.37}, "below_the_conduction_band_eV": {"HSE06": 1.75, "screened hybrid": 2.32, "r²SCAN+rVV10": 1.58, "rev-vdW-DF2": 1.32, "r²SCAN+rVV10 with spin–orbit coupling": 1.59}}, {"transition": "(0/-1)", "from_the_vacuum_eV": {"HSE06": -4.71, "screened hybrid": -4.72}, "above_the_valence_band_eV": {"HSE06": 2.73, "screened hybrid": 3.3}, "below_the_conduction_band_eV": {"HSE06": -0.21, "screened hybrid": 0.28}}], "agreement_of_the_methods": "HSE06, r²SCAN+rVV10 and rev-vdW-DF2 agree on the sign of the formation energy from the elements, and span 0.47 eV, or 25% of the largest. HSE06, screened hybrid, r²SCAN+rVV10 and rev-vdW-DF2 agree on its charge at mid-gap. From the vacuum, the 4 functionals' (+2/+1) levels span 0.24 eV, or 10% of HSE06's gap. From the vacuum, the 4 functionals' (+1/0) levels span 0.11 eV, or 4% of HSE06's gap. From the vacuum, the 2 functionals' (0/-1) levels span 0.01 eV, or 0% of HSE06's gap.", "states": [{"charge": 2, "method": "HSE06", "net_spin_μB": 0, "structure": "One Pd lies 0.36 Å outwards and 1.36 Å sideways from a site of S, with 2 S at 2.50 Å and 2 Sn at 2.75 Å. From it, that site's other neighbours are 1 Sn at 4.25 Å.", "Bader_charges_e": ["Pd +0.04"], "one_electron_levels_in_the_gap_eV": {"HSE06": ["0.34: filled, 57% on S, 35% on Pd, 8% on Sn", "2.03: empty, 54% on S, 26% on Sn, 20% on Pd"], "r²SCAN+rVV10 with spin–orbit coupling": ["0.37 (×2): filled", "1.34 (×2): empty"]}, "charge_correction_eV": 2.44, "nearest_atoms": ["Pd 0.00 0.68 1.69", "S 1.74 2.44 1.39", "S -1.74 2.44 1.38", "Sn 1.91 0.47 -0.26", "Sn -1.92 0.47 -0.26", "Sn 0.00 -3.05 -0.33", "S 0.00 1.48 -1.61", "Sn 0.00 3.62 -0.09", "S -3.56 -0.65 1.35", "S 3.56 -0.65 1.35", "S 1.74 -3.80 1.33", "S -1.75 -3.80 1.33", "S 1.77 -1.71 -1.50", "S -1.77 -1.71 -1.51"], "next_states_found": [{"higher_by_eV": {"HSE06": 0.21}, "net_spin_μB": 0, "structure": "One Pd lies 0.37 Å inwards from a site of S, with 3 Sn at 2.68 Å. The sheet bends by 0.2 Å across the cell."}]}, {"charge": 1, "method": "HSE06", "net_spin_μB": 1, "structure": "One Pd lies on a site of S, with 3 Sn at 2.68 Å.", "largest_moments_μB": ["Pd 0.17", "S 0.12", "S 0.12", "S 0.12", "Sn 0.06", "Sn 0.06", "Sn 0.06"], "Bader_charges_e": ["Pd -0.21"], "one_electron_levels_in_the_gap_eV": {"HSE06": ["0.73: up, filled, 59% on S, 23% on Pd, 18% on Sn", "1.48: down, empty, 56% on S, 24% on Pd, 20% on Sn"], "r²SCAN+rVV10 with spin–orbit coupling": ["0.47: filled", "0.84: empty"]}, "charge_correction_eV": 0.62, "nearest_atoms": ["Pd 0.00 0.00 1.32", "Sn 0.00 -2.17 -0.25", "Sn 1.88 1.09 -0.25", "Sn -1.89 1.09 -0.24", "S 1.78 -3.10 1.35", "S 3.58 0.01 1.35", "S -1.79 -3.10 1.35", "S 1.79 3.10 1.35", "S -3.59 0.01 1.35", "S -1.80 3.10 1.35", "S 1.85 -1.06 -1.62", "S -1.86 -1.06 -1.62", "S -0.01 2.14 -1.62"], "next_states_found": [{"higher_by_eV": {"HSE06": 0.19}, "net_spin_μB": 1, "structure": "One Pd lies 0.28 Å outwards and 1.23 Å sideways from a site of S, with 2 Sn at 2.59 Å and 2 S at 2.63 Å. From it, that site's other neighbours are 1 Sn at 4.06 Å."}]}, {"charge": 0, "method": "HSE06", "net_spin_μB": 0, "structure": "One Pd lies 0.12 Å outwards from a site of S, with 3 Sn at 2.62 Å.", "Bader_charges_e": ["Pd -0.40"], "one_electron_levels_in_the_gap_eV": {"HSE06": ["0.72: filled, 61% on S, 21% on Pd, 18% on Sn"], "r²SCAN+rVV10 with spin–orbit coupling": ["0.54 (×2): filled"]}, "nearest_atoms": ["Pd 0.00 0.00 1.51", "Sn -1.79 1.03 -0.11", "Sn 0.00 -2.06 -0.11", "Sn 1.78 1.03 -0.12", "S 3.62 -0.01 1.41", "S 1.80 3.14 1.41", "S 1.81 -3.13 1.41", "S -1.81 3.14 1.41", "S -1.82 -3.13 1.41", "S -3.63 -0.01 1.41", "S -0.01 2.15 -1.59", "S -1.87 -1.08 -1.58", "S 1.86 -1.08 -1.59"]}, {"charge": -1, "method": "HSE06", "net_spin_μB": 1, "structure": "One Pd lies 0.75 Å sideways from a site of S, with 3 Sn at 2.53 and 2.69 (×2) Å and 2 S at 2.83 and 2.85 Å. The sheet bends by 0.3 Å across the cell.", "largest_moments_μB": ["Pd 0.19", "Sn 0.12", "Sn 0.11", "S 0.09", "S 0.07", "S 0.07"], "Bader_charges_e": ["Pd -0.26"], "one_electron_levels_in_the_gap_eV": {"HSE06": ["0.12: up, filled, 86% on S, 7% on Pd, 7% on Sn", "0.66: up, filled, 65% on S, 19% on Sn, 16% on Pd", "1.99: up, filled, 56% on S, 31% on Sn, 13% on Pd", "0.10: down, filled, 92% on S, 8% on Sn", "0.13: down, filled, 89% on S, 8% on Sn", "0.26: down, filled, 78% on S, 15% on Pd, 7% on Sn", "0.79: down, filled, 64% on S, 19% on Sn, 17% on Pd"]}, "charge_correction_eV": 0.57, "nearest_atoms": ["Pd 0.00 0.00 1.27", "Sn -0.66 -2.35 0.13", "Sn -2.36 0.59 0.12", "Sn 1.21 0.69 -0.85", "S 1.11 2.60 1.17", "S 2.83 -0.36 1.17", "S -2.58 -1.50 -1.46", "S -0.71 1.86 -1.85", "S -4.35 -0.41 1.56", "S -2.53 -3.57 1.56", "S 1.26 -1.56 -1.84", "S -2.44 2.94 1.43", "S 1.34 -3.59 1.43"]}], "run_times": ["r²SCAN+rVV10 single point in our DFT code (36 atoms): 12 s on 4 vCPUs (AMD EPYC).", "r²SCAN+rVV10 rough relaxations of the search, up to eight in turn, in our DFT code, 18 runs (36 atoms): 18 to 402 s each on 4 vCPUs (AMD EPYC, Intel Xeon).", "relaxations with a learned potential, and not DFT (36 atoms): 16 s on one shared H100.", "relaxations with the learned potential PET-MAD, and not DFT (36 atoms): 192 s on 16 vCPUs (AMD EPYC).", "r²SCAN+rVV10 single point in our DFT code, 6 runs (108 atoms): 27 to 47 s each on 16 vCPUs (AMD EPYC).", "r²SCAN+rVV10 relaxation in our DFT code, 11 runs (108 atoms): 57 to 839 s each on 16 vCPUs (AMD EPYC, Intel Xeon).", "HSE06 single point in our DFT code (108 atoms): 14 s on one H100.", "HSE06 relaxation in our DFT code, 4 runs (108 atoms): 15 to 25 s each on one H200.", "HSE06 relaxation in our DFT code, 3 runs (108 atoms): 14 to 20 s each on one H100.", "HSE06 relaxation in our DFT code, 5 runs (108 atoms): 215 to 677 s each on 16 vCPUs (AMD EPYC, AMD EPYC 9755, Intel Xeon).", "HSE06 search for a lower electronic state in our DFT code, 2 runs (108 atoms): 29 to 34 s each on one H200.", "r²SCAN+rVV10 search for a lower electronic state in our DFT code, 4 runs (108 atoms): 108 to 335 s each on 16 vCPUs (AMD EPYC).", "screened hybrid single point in our DFT code (108 atoms): 26 s on one H200.", "screened hybrid single point with a search for a lower electronic state in our DFT code, 3 runs (108 atoms): 42 to 82 s each on one H200.", "rev-vdW-DF2 single point in our DFT code (108 atoms): 23 s on 16 vCPUs (AMD EPYC).", "rev-vdW-DF2 relaxation with a search for a lower electronic state in our DFT code, 5 runs (108 atoms): 55 to 283 s each on 16 vCPUs (AMD EPYC).", "r²SCAN+rVV10 spin–orbit single point in our DFT code (108 atoms): 13 s on one H200.", "r²SCAN+rVV10 spin–orbit single point with a search for a lower electronic state in our DFT code, 3 runs (108 atoms): 16 to 26 s each on one H200.", "HSE06 search for a lower electronic state in our DFT code (108 atoms): 35 s on one H100.", "HSE06 search for a lower electronic state in our DFT code, 2 runs (108 atoms): 942 to 2,652 s each on 16 vCPUs (AMD EPYC, Intel Xeon).", "screened hybrid single point with a search for a lower electronic state in our DFT code, in which at least one calculation stopped for want of memory (108 atoms): 4,474 s on 16 vCPUs (Intel Xeon).", "screened hybrid single point with a search for a lower electronic state in our DFT code (108 atoms): 1,356 s on 60 vCPUs (AMD EPYC).", "screened hybrid single point with a search for a lower electronic state in our DFT code (108 atoms): 1,143 s on 16 vCPUs (AMD EPYC).", "r²SCAN+rVV10 spin–orbit single point with a search for a lower electronic state in our DFT code (108 atoms): 179 s on 32 vCPUs (Intel Xeon)."]}